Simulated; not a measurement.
{"formula": "Y3ScIr7Ge6", "space_group": "Im-3m", "property": "random alloy", "of": {"alloy": "(Y1-xScx)4Ir7Ge6", "x": 0.25}, "method": {"name": "r²SCAN on a special quasirandom cell of 68 atoms, at 0 K and without the entropy of mixing", "program": "The DFT code, and icet 4.0 for the arrangement", "known_error": "We have no test on such alloys, and in our tests on eight alloys of two metals, the mixing energy missed the measured or fitted one by 17 meV per atom on average, and by 48 in Cu–Au."}, "notes": ["Neither end member was found to have moments, and the cell was calculated without spin.", "The cell holds only 4 Sc atoms, so it is a rough stand-in for a random alloy.", "The distances are means over each shared site's 12 nearest atoms.", "The formation energy is relative to hcp Sc (ferromagnetic in r²SCAN, unlike the real metal; the moments lower that metal by about 40 meV per Sc atom), hcp Y (ferromagnetic in r²SCAN, unlike the real metal; the moments lower that metal by about 40 meV per Y atom), fcc Ir and diamond Ge."], "values": {"mixing_energy_meV_per_atom": 4.4, "interaction_parameter_eV_per_shared_site": 0.099, "formation_energy_eV_per_atom": -0.934, "density_g_per_cm3": 12.13, "volume_Å3_per_atom": 16.86, "volume_above_vegards_law_percent": 0.0, "mean_nearest_neighbour_distances_Å": {"Y–Ir": 2.95, "Y–Ge": 3.0, "Sc–Ir": 2.9, "Sc–Ge": 2.96}}, "structure": {"cell": {"a": 8.307}, "sites": [[{"Y": 0.75, "Sc": 0.25}, "8c", 0.25, 0.25, 0.25], ["Ir", "2a", 0, 0, 0], ["Ir", "12d", 0.25, 0, 0.5], ["Ge", "12e", 0.318, 0, 0]], "relaxed_in": "r²SCAN", "starting_structure": "one between the relaxed Y4Ir7Ge6 and Sc4Ir7Ge6, both begun in the structure of Y4Ir7Ge6, which is a calculated one from the Open Quantum Materials Database"}, "ground_state": {"method": "r²SCAN", "program": "dft", "energy_above_hull_meV_per_atom": 4}, "notes_on_the_results": {"notes": ["The mixing energy takes the end members on the cell's own k-points, and would be 4.6 meV per atom with them on their usual meshes. In our tests on small cells of metals, the k-points left errors of up to 4 meV per atom in the mixing energy.", "The structure is the supercell's average, in Y4Ir7Ge6's symmetry, and the atoms lie up to 0.07 Å from its sites. A learned potential took the relaxation's first steps, and DFT finished it."]}, "run_times": {"this_property": ["r²SCAN single point, 5 runs (17 atoms): from 6 s (5×5×5 k-mesh, light settings) to 11 s (5×5×5 k-mesh, spin-polarised, light settings) on 4 vCPUs (AMD EPYC), summing to 45 s.", "r²SCAN relaxation (17 atoms, 5×5×5 k-mesh, 5 steps): 9 s on 16 vCPUs (AMD EPYC).", "r²SCAN single point with band energies (17 atoms, 6×6×6 k-mesh, bands at 47 k-points): 9 s on 16 vCPUs (AMD EPYC).", "r²SCAN single point with density of states (17 atoms, 4×4×4 k-mesh, 8×8×8 k-mesh for the density of states): 18 s on 4 vCPUs (AMD EPYC).", "r²SCAN+SOC single point with density of states (17 atoms, 4×4×4 k-mesh, 8×8×8 k-mesh for the density of states): 19 s on 16 vCPUs (AMD EPYC).", "The learned potential PET-MAD, first guess at the structure, which DFT may not use (17 atoms): 10 s on 4 vCPUs (AMD EPYC).", "r²SCAN single point, 11 runs (17 atoms): from 9 s (5×5×5 k-mesh, light settings) to 34 s (5×5×5 k-mesh, spin-polarised, light settings) on 4 vCPUs (AMD EPYC), summing to 3.0 min.", "r²SCAN single point, 4 runs: from 15 s (34 atoms, 54 k-points, spin-polarised, light settings) to 4.8 min (68 atoms, 108 k-points) on 16 vCPUs, summing to 5.7 min.", "r²SCAN relaxation, 2 runs (4 steps): 9 s (17 atoms, 6×6×6 k-mesh) and 4.5 min (68 atoms, 60 k-points) on 16 vCPUs (AMD EPYC).", "r²SCAN single point with band energies (17 atoms, 6×6×6 k-mesh, bands at 50 k-points): 11 s on 16 vCPUs (AMD EPYC).", "The learned potential PET-MAD, relaxations of the shaken end members, with the choice of their supercell (68 atoms): 66 s on 4 vCPUs (AMD EPYC).", "icet and the learned potential PET-MAD, search for a special quasirandom structure, and its relaxation to start DFT from (68 atoms): 48 s on 4 vCPUs (AMD EPYC).", "Together these used 3.4 vCPU-hours.", "Of these, the runs added for a random alloy's supercell (methods run: r²SCAN, a learned potential) used 3.3 vCPU-hours.", "A calculation may also rest on runs that weren't added for it.", "Its runs, timed or not, include those on its pure end members."]}}